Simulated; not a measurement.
{"formula": "Ti4GaC2Sb", "space_group": "P-6m2", "property": "plasma frequency and Fermi velocity", "method": {"name": "r²SCAN", "program": "The DFT code and BoltzTraP2 26.3.1", "known_error": "In our tests on 28 metals, its plasma frequencies missed the measured ones by 13% in the median and were mostly too high, most of all in the magnets Fe and FeSn, at 1.7 and 2.6 times the measured."}, "notes": ["BoltzTraP2 interpolated the bands from 2480 irreducible k-points. The sums over the Fermi surface are at 300 K, without spin–orbit coupling. The plasma frequency is Drude's, unscreened. All electrons are taken to have one mean free path λ, which isn't calculated. Correlations that make electrons heavier are left out."], "structure": {"cell": {"a": 3.147, "c": 13.305}, "sites": [["Ti", "2g", 0, 0, 0.3308], ["Ti", "2h", "1/3", "2/3", 0.1627], ["Ga", "1a", 0, 0, 0], ["C", "2i", "2/3", "1/3", 0.2468], ["Sb", "1d", "1/3", "2/3", 0.5]], "relaxed_in": "r²SCAN", "starting_structure": "a calculated one from the Open Quantum Materials Database"}, "values": {"plasma_frequency_eV": 3.88, "rms_fermi_velocity_1e5_m_per_s": 4.78, "resistivity_times_mean_free_path_1e-16_ohm_m2": 16.1, "lowest_plasma_frequency_eV": 1.81, "highest_plasma_frequency_eV": 4.57, "resistivity_times_mean_free_path_along_best_axis_1e-16_ohm_m2": 11.7, "resistivity_times_mean_free_path_along_worst_axis_1e-16_ohm_m2": 62.4}, "ground_state": {"method": "r²SCAN", "program": "dft", "energy_above_hull_meV_per_atom": 42, "magnetic_order": "none"}, "notes_on_the_results": {"notes": ["The plasma frequency is 4.57 eV in the ab plane and 1.81 along c, with a root mean square of 3.88. On their own k-mesh, these sums have 0.36 states per eV and atom at the Fermi level.", "The resistivity times λ is 11.7 × 10⁻¹⁶ Ω m² in the ab plane and 62.4 along c, with a harmonic mean of 16.1."]}, "run_times": {"this_property": ["r²SCAN single point with band energies, 2 runs (8 atoms, 441 k-points): 15 s (bands at 81 k-points) and 20 s (bands at 144 k-points) on 4 vCPUs (AMD EPYC).", "r²SCAN single point with band energies, 8 runs (8 atoms, 441 k-points): from 13 s (bands at 320 k-points) to 26 s (bands at 1,240 k-points) on 16 vCPUs (AMD EPYC), summing to 2.2 min.", "BoltzTraP2, band interpolation and Boltzmann transport, 5 runs (8 atoms, 7 bands): from 4 s (81 irreducible k-points) to 54 s (2,480 irreducible k-points) on 4 vCPUs (AMD EPYC), summing to 79 s.", "Together these used 44 vCPU-minutes."]}}